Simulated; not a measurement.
{"formula": "C10H12CoN2O8S2", "space_group": "C2/c", "property": "Bader charges", "method": {"name": "r²SCAN+rVV10, with Bader's analysis of the density", "program": "our DFT code", "known_error": "In our tests on over 100 crystals, our DFT code's and VASP's mean charges of an element differed by 0.01 e in the median, and by about 0.3 e at most, in perchlorates, where our DFT code's match a calculation with all the electrons."}, "notes": ["Sites are numbered by element in the order of the structure's list, and are given only where an element's atoms differ by 0.05 e or more.", "A Bader charge is not an oxidation state: in a salt it's usually smaller, and in an alloy it also counts how the atoms share the space.", "Our own script averages the atoms' charges, and gives any maximum of the density on a bond between two like atoms of a non-metal or metalloid to those atoms.", "The remaining notes are on the crystal's structure and ground state.", "Without a U, the gap in r²SCAN+rVV10 of a compound with moments on an open d shell can be several times too narrow.", "r²SCAN+rVV10 can choose the wrong magnetic order, or give one to a crystal that really has none."], "caution": "The crystal's structure or ground state is in some doubt; see the notes after the results.", "values": {"mean_charges_e": {"N": -1.32, "H": 0.29, "Co": 1.44, "C": 0.18, "O": -1.37, "S": 3.41}, "charges_of_unlike_sites_e": {"H1": 0.11, "H2": 0.1, "H3": 0.65, "H4": 0.65, "H5": 0.11, "H6": 0.12, "C1": 0.52, "C2": -0.01, "C3": 0.4, "C4": -0.01, "C5": 0.01, "O1": -1.27, "O2": -1.39, "O3": -1.39, "O4": -1.41}, "mean_basin_volumes_Å3": {"N": 13.4, "H": 4.5, "Co": 9.2, "C": 10.7, "O": 17.7, "S": 5.1}}, "structure": {"cell": {"a": 13.412, "b": 7.043, "c": 15.762, "beta": 107.84}, "sites": [["N", "8f", 0.0583, 0.1632, 0.3913], ["H", "8f", 0.038, 0.3548, 0.0731], ["H", "8f", 0.0459, 0.3128, 0.5903], ["H", "8f", 0.1054, 0.4765, 0.7757], ["H", "8f", 0.1512, 0.402, 0.2093], ["H", "8f", 0.2012, 0.0984, 0.6428], ["H", "8f", 0.2593, 0.0807, 0.0296], ["Co", "4e", 0, 0.1931, 0.25], ["C", "8f", 0.0278, 0.2599, 0.4524], ["C", "8f", 0.0758, 0.2376, 0.5433], ["C", "8f", 0.1376, 0.0413, 0.421], ["C", "8f", 0.1614, 0.1167, 0.5725], ["C", "8f", 0.1934, 0.0156, 0.5099], ["O", "8f", 0.099, 0.4061, 0.2411], ["O", "8f", 0.1165, 0.0084, 0.7535], ["O", "8f", 0.1119, 0.2864, 0.8456], ["O", "8f", 0.2231, 0.3762, 0.1381], ["S", "8f", 0.1635, 0.1072, 0.8388]], "relaxed_in": "r²SCAN+rVV10", "starting_structure": "a measured one from the Crystallography Open Database"}, "ground_state": {"method": "r²SCAN+rVV10", "program": "our DFT code", "energy_above_hull_meV_per_atom": 225, "magnetic_order": "ferromagnetic", "kind_of_order_is_decided_in_this_method": false}, "notes_on_the_results": {"notes": ["The remaining notes are on the crystal's structure and ground state.", "Its volume ends 5% smaller than in the measured structure from which it began. The calculation leaves out thermal and zero-point expansion.", "The magnetic order is undecided, since the lowest states are too close to rank with confidence. The spins lie 7.0 Å or more apart and hardly couple, so they would be paramagnetic at all but the lowest temperatures."]}, "run_times": {"this_property": ["Our DFT code, r²SCAN+rVV10 single point with Bader charges (70 atoms, 64 k-points, spin-polarised): 2.5 min on 16 vCPUs (Intel Xeon)."]}}